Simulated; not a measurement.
{"property": "core-level binding energies and their shifts (XPS)", "molecule": "SiH3(OH)", "molecule_name": "silanol", "structure_from": "One conformer of a single free molecule, which r²SCAN+rVV10 in our DFT code relaxed from the learned potential OrbMol's. Some such vapours are largely dimers, and some of these compounds may never have been made.", "definition": "A binding energy is the energy that takes one electron out of that atom's core shell, with the other electrons relaxed and the nuclei held, as in the main line of an X-ray photoelectron spectrum (XPS). It counts from the vacuum level. A shift is this line less the other, so that a positive one is a higher binding energy. Its initial-state part is the change in the depth of the shell's Kohn–Sham level without a hole, and its final-state part is the rest, which is negative where the hole is better screened. Satellites, multiplets and vibrations are left out.", "method": "Plane-wave PAW DFT in VASP 6.6.1, in r²SCAN, HSE06, RPBE and PBEsol, all on that one structure, with a cutoff of 450 eV, real-space projectors, Gaussian smearing of 0.05 eV and a cube 14 Å wide, with the Coulomb kernel cut off. The PAW files are O, Si_GW and H. Each energy is the difference of two self-consistent total energies, with and without the hole (ΔSCF). The hole is spherical and has no spin, and the rest of the core is frozen. The runs have no spin. The electron leaves the molecule. With a hole the bands' fillings are held, with few or no empty bands, so VASP's warnings of too few bands and of their order are expected. The energy is minimised until a step gains under 3 meV, or for at most 40 steps (twice, if those still gain over 30), in PBEsol from the ground state's orbitals, and then in each other functional from the last one's. That aims at the state which grows out of the ground state, though where the hole pulls an empty level down, electrons can drift into it. Charges are Bader's, from critic2, and count the hole's own. They're only a rough guide to a shift, since a hole makes its atom's basin swell, and the border between two atoms of one element moves easily.", "scale": "The calculation gives only differences, so each functional is made to match one measured line of each element, which no shift depends on: O 1s at 539.9 eV in H2O gas (as given by Ozaki et al., 2016); Si 2p3/2 at 107.1 eV in SiH4 gas (our estimate from the 107.3 eV that Ozaki et al., 2016 give for Si 2p, which we take for the doublet's centre).", "known_errors": "Our lab check was on free molecules. r²SCAN missed 90 measured shifts between two gases or two atoms of one by 0.14 eV on average, or 7% of their mean size (HSE06 by 0.16 eV, RPBE by 0.21 eV and PBEsol by 0.17 eV), and by 0.8 at most, and had the right sign in 86 of the 86 of 0.2 eV or more. That met our own marks. On the molecules by which we chose the PAW files, r²SCAN's shifts differed on average from those of all-electron PySCF, whose whole core relaxes, by 0.03 eV for O (2%; 8 molecules; 0.05 eV in the final-state part alone) and 0.18 eV for Si (7%; 6 molecules; 0.11 eV in the final-state part alone). A line also depends on its structure: bonds 0.02 Å shorter moved one molecule's Hf 4f by 0.22 eV.", "second_code": "PySCF repeated the shifts on the same structures, also with a spherical hole that has no spin, but always in the line's own shell, and with the whole core relaxed. Its r²SCAN has all electrons, scalar relativity (X2C), and Dyall's triple-zeta basis, with its core functions on the hole's atom. That missed 84 of our check's measured shifts by 0.14 eV on average, or 7%, where VASP's r²SCAN missed them by 0.13. Its CCSD(T) correlates the valence of a Hartree–Fock state, in which our own script holds the hole as a fixed potential. It has no relativity, and def2-TZVP, which is uncontracted on the hole's atom. That missed 59 of our check's measured shifts by 0.07 eV on average, or 3%, where VASP's r²SCAN missed them by 0.10.", "lines": [{"line": "O 1s", "atom": "O1", "which_is": "O bonded to H and Si", "atoms_like_it_with_itself": 1, "bond_lengths_ang": {"H": [0.96], "Si": [1.65]}, "binding_energy_eV": {"r²SCAN": 539.01, "HSE06": 538.95, "RPBE": 538.92, "PBEsol": 539.03}, "shifts": [{"from": "free H2O's O bonded to 2 H", "eV": {"r²SCAN": -0.89, "HSE06": -0.95, "RPBE": -0.98, "PBEsol": -0.87}, "initial-state_part_in_r²SCAN_eV": 0.1, "final-state_part_in_r²SCAN_eV": -0.99}], "that_shift_in_PySCF": {"eV": {"r²SCAN": -0.9, "CCSD(T)": -0.87}}, "in_r²SCAN": {"bader_charge_without_and_with_the_hole_e": [-1.44, -0.83]}}, {"line": "Si 2p3/2", "atom": "Si2", "which_is": "Si bonded to 3 H and O", "atoms_like_it_with_itself": 1, "bond_lengths_ang": {"H": [1.48, 1.49, 1.49], "O": [1.65]}, "binding_energy_eV": {"r²SCAN": 107.64, "HSE06": 107.65, "RPBE": 107.59, "PBEsol": 107.6}, "shifts": [{"from": "free SiH4's Si bonded to 4 H", "eV": {"r²SCAN": 0.54, "HSE06": 0.55, "RPBE": 0.48, "PBEsol": 0.5}, "initial-state_part_in_r²SCAN_eV": 0.41, "final-state_part_in_r²SCAN_eV": 0.13}], "that_shift_in_PySCF": {"eV": {"r²SCAN": 0.45, "CCSD(T)": 0.5}}, "in_r²SCAN": {"bader_charge_without_and_with_the_hole_e": [2.8, 2.16]}}], "agreement_of_the_functionals": {"shifts_whose_sign_they_agree_on": 2, "shifts_whose_sign_they_disagree_on": 0, "their_mean_span": "0.09 eV, or 12% of the shifts' mean size"}, "structure": {"about": "In Å. The atoms with lines are numbered.", "atoms": ["O1 0.00 0.00 0.00", "Si2 -1.57 0.41 -0.25", "H 0.67 0.43 -0.54", "H -2.35 -0.37 0.74", "H -1.80 1.86 -0.04", "H -2.02 0.07 -1.62"]}, "run_times": ["a molecule's ground state and core hole in PySCF, in r²SCAN, 2 runs (6 atoms): 35 to 43 s each on 16 vCPUs (AMD EPYC).", "a molecule's ground state and core hole in PySCF, in CCSD(T), 2 runs (6 atoms): 14 to 16 s each on 16 vCPUs (AMD EPYC)."]}